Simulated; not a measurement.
{"series": "Monolayers with V on the site of a cation beside O on the site of an anion", "what_changes": "the host", "about": "These values are gathered from the members' own records, and the series may have further members that aren't given here. A pair of members is compared in the methods that have both. The methods disagree on it if two put it in opposite orders, each by more than any stated margin, and it's otherwise too close to tell if one is within that margin. Signs are counted likewise. A percentage is null where the mean size is within the margin. Agreement between methods doesn't show that they're right.", "quantities": [{"quantity": "the neutral defect's formation energy, with every element from its own phase, in eV", "methods_and_checks": ["Plane-wave DFT, of single defects or pairs in free-standing monolayers, in cells of 72 to 252 sites at Γ, with no spin–orbit coupling. Each charge's lowest shape and spin was searched for, and charged cells are corrected to a lone defect. HSE06, r²SCAN+rVV10 and rev-vdW-DF2 are relaxed on their own lattices. The screened hybrid, whose exact exchange follows the sheet's screening, is a single point on HSE06's structure. X_Y is X on a site of Y, v a vacancy, ad an adatom and i an interstitial. The levels missed their lab check, by about 15% of the gap against 12 that were measured on substrates, and ordered those no better than chance. HSE06's type of doping was right in 24 of 26 cases. No formation energy was checked against a measurement."], "members": [{"member": "V_Mo–O_S in MoS₂", "note": "Its reservoir is a metal that HSE06 suits poorly.", "HSE06": -0.96, "r²SCAN+rVV10": -1.33, "rev-vdW-DF2": -1.25}, {"member": "V_W–O_Se in WSe₂", "note": "Its reservoir is a metal that HSE06 suits poorly.", "HSE06": -1.75, "r²SCAN+rVV10": -2.2, "rev-vdW-DF2": -2.13}, {"member": "V_Mo–O_Se in MoSe₂", "note": "Its reservoir is a metal that HSE06 suits poorly.", "HSE06": -1.22, "r²SCAN+rVV10": -1.62, "rev-vdW-DF2": -1.62}, {"member": "V_Mo–O_Te in MoTe₂", "note": "Its reservoir is a metal that HSE06 suits poorly.", "HSE06": -1.69, "r²SCAN+rVV10": -2.07, "rev-vdW-DF2": -2.06}, {"member": "V_B–O_N in h-BN", "note": "Its reservoir is a metal that HSE06 suits poorly. The defect bends or strains the whole cell, so its energies depend on the cell's size, and a substrate would change them.", "HSE06": 1.79, "r²SCAN+rVV10": 2.53, "rev-vdW-DF2": 3.14}, {"member": "V_Hf–O_S in HfS₂", "note": "Its reservoir is a metal that HSE06 suits poorly.", "HSE06": 0.47, "r²SCAN+rVV10": 0.6, "rev-vdW-DF2": 0.48}], "agreement": {"margin": 0.1, "all methods": {"on_each_member's_sign": {"agree": 6, "disagree": 0}, "on_each_pair's_order": {"agree": 14, "disagree": 0, "too_close_to_tell": 1}}, "r²SCAN+rVV10 against HSE06": {"on_each_member's_sign": {"agree": 6, "disagree": 0}, "on_each_pair's_order": {"agree": 14, "disagree": 0, "too_close_to_tell": 1}, "mean_difference": -0.122, "mean_absolute_difference_as_percent_of_the_mean_size": 31.3, "mean_absolute_difference_in_changes_between_members_as_percent_of_their_mean_size": 30.9}, "rev-vdW-DF2 against HSE06": {"on_each_member's_sign": {"agree": 6, "disagree": 0}, "on_each_pair's_order": {"agree": 14, "disagree": 0, "too_close_to_tell": 1}, "mean_difference": -0.0133, "mean_absolute_difference_as_percent_of_the_mean_size": 35.5, "mean_absolute_difference_in_changes_between_members_as_percent_of_their_mean_size": 40.9}}}, {"quantity": "the (+1/0) level, in eV above the middle of each method's own gap", "methods_and_checks": ["Plane-wave DFT, of single defects or pairs in free-standing monolayers, in cells of 72 to 252 sites at Γ, with no spin–orbit coupling. Each charge's lowest shape and spin was searched for, and charged cells are corrected to a lone defect. HSE06, r²SCAN+rVV10 and rev-vdW-DF2 are relaxed on their own lattices. The screened hybrid, whose exact exchange follows the sheet's screening, is a single point on HSE06's structure. X_Y is X on a site of Y, v a vacancy, ad an adatom and i an interstitial. The levels missed their lab check, by about 15% of the gap against 12 that were measured on substrates, and ordered those no better than chance. HSE06's type of doping was right in 24 of 26 cases. No formation energy was checked against a measurement."], "members": [{"member": "V_Mo–O_S in MoS₂", "note": "HSE06's gap is 2.22 eV. At the charge +1, r²SCAN+rVV10 has another shape or spin than HSE06, and rev-vdW-DF2 starts from that.", "HSE06": -1.27, "screened hybrid": -1.24, "r²SCAN+rVV10": -1.11, "rev-vdW-DF2": -1.1}, {"member": "V_W–O_Se in WSe₂", "note": "HSE06's gap is 2.08 eV. The defect overlaps its images, so this value depends on the cell's size. In r²SCAN+rVV10 it moves by -0.15 eV from Γ to the zone's boundary. At the charge +1, r²SCAN+rVV10 has another shape or spin than HSE06, and rev-vdW-DF2 starts from that. At the charge +1 the carrier is lower when spread over the cell in r²SCAN+rVV10, where a higher state that holds it is counted.", "HSE06": -1.21, "screened hybrid": -1.2, "r²SCAN+rVV10": -1.17, "rev-vdW-DF2": -1.08}, {"member": "V_Mo–O_Se in MoSe₂", "note": "HSE06's gap is 1.98 eV. At the charge +1, r²SCAN+rVV10 has another shape or spin than HSE06, and rev-vdW-DF2 starts from that.", "HSE06": -1.14, "screened hybrid": -1.11, "r²SCAN+rVV10": -1.08, "rev-vdW-DF2": -1.02}, {"member": "V_Mo–O_Te in MoTe₂", "note": "HSE06's gap is 1.57 eV. At the charge +1, r²SCAN+rVV10 has another shape or spin than HSE06, and rev-vdW-DF2 starts from that. At the charge +1 the carrier is lower when spread over the cell in r²SCAN+rVV10, where a higher state that holds it is counted.", "HSE06": -0.9, "screened hybrid": -0.87, "r²SCAN+rVV10": -0.85, "rev-vdW-DF2": -0.78}, {"member": "V_B–O_N in h-BN", "note": "HSE06's gap is 5.67 eV.", "HSE06": -1.35, "screened hybrid": -1.27, "r²SCAN+rVV10": -1.56, "rev-vdW-DF2": -1.18}, {"member": "V_Hf–O_S in HfS₂", "note": "HSE06's gap is 2.18 eV.", "HSE06": -0.98, "screened hybrid": -0.88, "r²SCAN+rVV10": -0.63, "rev-vdW-DF2": -0.34}], "agreement": {"margin": 0.1, "all methods": {"on_each_member's_sign": {"agree": 6, "disagree": 0}, "on_each_pair's_order": {"agree": 9, "disagree": 0, "too_close_to_tell": 6}}, "screened hybrid against HSE06": {"on_each_member's_sign": {"agree": 6, "disagree": 0}, "on_each_pair's_order": {"agree": 10, "disagree": 0, "too_close_to_tell": 5}, "mean_difference": 0.0467, "mean_absolute_difference_as_percent_of_the_mean_size": 4.1, "mean_absolute_difference_in_changes_between_members_as_percent_of_their_mean_size": 18.8}, "r²SCAN+rVV10 against HSE06": {"on_each_member's_sign": {"agree": 6, "disagree": 0}, "on_each_pair's_order": {"agree": 10, "disagree": 0, "too_close_to_tell": 5}, "mean_difference": 0.075, "mean_absolute_difference_as_percent_of_the_mean_size": 12.7, "mean_absolute_difference_in_changes_between_members_as_percent_of_their_mean_size": 99.4}, "rev-vdW-DF2 against HSE06": {"on_each_member's_sign": {"agree": 6, "disagree": 0}, "on_each_pair's_order": {"agree": 9, "disagree": 0, "too_close_to_tell": 6}, "mean_difference": 0.225, "mean_absolute_difference_as_percent_of_the_mean_size": 19.7, "mean_absolute_difference_in_changes_between_members_as_percent_of_their_mean_size": 87.5}}}, {"quantity": "the (0/-1) level, in eV above the middle of each method's own gap", "methods_and_checks": ["Plane-wave DFT, of single defects or pairs in free-standing monolayers, in cells of 72 to 252 sites at Γ, with no spin–orbit coupling. Each charge's lowest shape and spin was searched for, and charged cells are corrected to a lone defect. HSE06, r²SCAN+rVV10 and rev-vdW-DF2 are relaxed on their own lattices. The screened hybrid, whose exact exchange follows the sheet's screening, is a single point on HSE06's structure. X_Y is X on a site of Y, v a vacancy, ad an adatom and i an interstitial. The levels missed their lab check, by about 15% of the gap against 12 that were measured on substrates, and ordered those no better than chance. HSE06's type of doping was right in 24 of 26 cases. No formation energy was checked against a measurement."], "members": [{"member": "V_Mo–O_S in MoS₂", "note": "HSE06's gap is 2.22 eV.", "HSE06": -0.23, "screened hybrid": -0.22, "r²SCAN+rVV10": -0.18, "rev-vdW-DF2": -0.23}, {"member": "V_W–O_Se in WSe₂", "note": "HSE06's gap is 2.08 eV.", "HSE06": -0.29, "screened hybrid": -0.3, "r²SCAN+rVV10": -0.28, "rev-vdW-DF2": -0.33}, {"member": "V_Mo–O_Se in MoSe₂", "note": "HSE06's gap is 1.98 eV.", "HSE06": -0.21, "screened hybrid": -0.21, "r²SCAN+rVV10": -0.18, "rev-vdW-DF2": -0.24}, {"member": "V_Mo–O_Te in MoTe₂", "note": "HSE06's gap is 1.57 eV.", "HSE06": -0.1, "screened hybrid": -0.06, "r²SCAN+rVV10": -0.07, "rev-vdW-DF2": -0.12}, {"member": "V_B–O_N in h-BN", "note": "HSE06's gap is 5.67 eV. In HSE06, the screened hybrid, r²SCAN+rVV10, rev-vdW-DF2 and r²SCAN+rVV10 with spin–orbit coupling electrons reach far into the cell's vacuum, so that state may not be bound.", "HSE06": 2.45, "screened hybrid": 2.59, "r²SCAN+rVV10": 2.13, "rev-vdW-DF2": 2.31}, {"member": "V_Hf–O_S in HfS₂", "note": "HSE06's gap is 2.18 eV.", "HSE06": -0.43, "screened hybrid": -0.39, "r²SCAN+rVV10": -0.18, "rev-vdW-DF2": 0.16}], "agreement": {"margin": 0.1, "all methods": {"on_each_member's_sign": {"agree": 4, "disagree": 1, "too_close_to_tell": 1}, "on_each_pair's_order": {"agree": 8, "disagree": 4, "too_close_to_tell": 3}}, "screened hybrid against HSE06": {"on_each_member's_sign": {"agree": 5, "disagree": 0, "too_close_to_tell": 1}, "on_each_pair's_order": {"agree": 11, "disagree": 0, "too_close_to_tell": 4}, "mean_difference": 0.0367, "mean_absolute_difference_as_percent_of_the_mean_size": 6.5, "mean_absolute_difference_in_changes_between_members_as_percent_of_their_mean_size": 6.0}, "r²SCAN+rVV10 against HSE06": {"on_each_member's_sign": {"agree": 5, "disagree": 0, "too_close_to_tell": 1}, "on_each_pair's_order": {"agree": 9, "disagree": 0, "too_close_to_tell": 6}, "mean_difference": 0.00833, "mean_absolute_difference_as_percent_of_the_mean_size": 18.6, "mean_absolute_difference_in_changes_between_members_as_percent_of_their_mean_size": 19.8}, "rev-vdW-DF2 against HSE06": {"on_each_member's_sign": {"agree": 4, "disagree": 1, "too_close_to_tell": 1}, "on_each_pair's_order": {"agree": 8, "disagree": 4, "too_close_to_tell": 3}, "mean_difference": 0.06, "mean_absolute_difference_as_percent_of_the_mean_size": 22.1, "mean_absolute_difference_in_changes_between_members_as_percent_of_their_mean_size": 25.2}}}]}